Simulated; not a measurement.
{"material": "amorphous Sb₃₂Ge₂₅Ga₁₃Se₃₀", "nominal_atomic_percent": {"Ga": 13.0, "Ge": 25.0, "Sb": 32.0, "Se": 30.0}, "how_its_cells_were_made": "A learned potential (a NEP) cooled 6 melts of about 100 atoms (starting temperature 1200 K) at 0.7 K/ps, under 0.3 GPa, and another, PET-MAD, annealed them. VASP, in r²SCAN+rVV10 without spin, then relaxed each glass's atoms and volume at 0 K. The melts were cooled under a load, which was chosen to bring six trial glasses near their measured densities. So fast a quench leaves more disorder than a real glass has, and the composition may really crystallise or unmix.", "cell": "Number 4 of 6. One cell's values scatter about the glass's.", "atoms_in_the_cell": {"Ga": 13, "Ge": 26, "Sb": 33, "Se": 31}, "structure": {"method": "A learned potential's quench, last relaxed in r²SCAN+rVV10 by our DFT code.", "cubic_cell_side_angstrom": 14.22, "positions_angstrom": {"Ga": [[13.95, 3.37, 5.89], [3.27, 6.09, 4.55], [10.83, 7.57, 0.45], [7.71, 3.56, 10.94], [1.61, 10.68, 13.29], [0.15, 7.19, 6.18], [11.8, 9.75, 10.14], [8.97, 12.08, 2.02], [6.63, 6.54, 6.85], [7.9, 9.72, 10.72], [3.38, 10.72, 2.13], [13.68, 6.91, 11.68], [1.35, 9.77, 10.03]], "Ge": [[10.9, 12.3, 12.58], [0.25, 10.09, 4.1], [10.49, 13.08, 5.32], [8.53, 11.72, 12.07], [1.73, 1.02, 2.26], [9.57, 0.74, 3.95], [7.29, 0.1, 6.76], [7.58, 7.68, 12.22], [4.36, 8.89, 0.8], [7.18, 0.37, 4.35], [9.6, 6.81, 11.01], [6.86, 5.46, 2.53], [13.69, 0.22, 2.98], [1.9, 3.48, 2.68], [11.66, 0.65, 6.82], [11.46, 6.42, 12.56], [3.43, 8.43, 7.6], [4.08, 1.68, 11.53], [13.59, 0.99, 13.78], [11.85, 13.21, 10.48], [8.51, 8.49, 0.16], [4.94, 8.46, 9.48], [3.63, 14.16, 3.37], [8.54, 5.03, 4.46], [6.95, 12.34, 3.44], [3.17, 8.47, 11.18]], "Sb": [[6.68, 8.12, 2.04], [6.7, 5.12, 12.8], [12.22, 3.0, 0.68], [1.42, 3.7, 9.14], [2.65, 6.89, 0.63], [0.95, 4.69, 11.85], [2.06, 1.01, 9.84], [5.14, 1.99, 4.11], [8.32, 4.1, 0.71], [10.96, 10.99, 3.63], [4.15, 3.94, 8.2], [6.86, 1.64, 0.29], [12.12, 3.11, 10.02], [6.97, 13.56, 10.86], [8.77, 12.16, 7.18], [3.68, 1.51, 6.61], [10.39, 2.69, 5.55], [3.42, 6.05, 12.21], [13.66, 0.9, 11.11], [8.3, 2.41, 7.62], [10.42, 0.88, 9.21], [4.6, 3.26, 13.67], [9.83, 0.32, 1.32], [12.99, 6.43, 2.91], [0.2, 4.8, 0.99], [8.53, 1.34, 12.17], [6.87, 10.71, 5.57], [10.88, 3.83, 12.55], [8.8, 9.12, 4.13], [12.95, 8.92, 1.34], [4.16, 5.02, 2.27], [12.29, 13.11, 0.7], [2.53, 12.86, 5.48]], "Se": [[1.77, 0.97, 14.09], [1.37, 7.43, 4.03], [7.85, 10.9, 0.07], [2.29, 10.49, 7.91], [10.47, 5.96, 2.27], [13.27, 9.29, 6.12], [5.13, 13.79, 7.59], [4.02, 10.06, 12.85], [13.92, 1.37, 7.31], [3.0, 10.47, 4.5], [8.88, 7.07, 5.96], [4.8, 13.71, 12.26], [6.66, 4.25, 6.02], [6.33, 6.57, 9.22], [14.2, 12.86, 4.8], [2.06, 3.87, 5.14], [12.34, 11.66, 8.79], [9.73, 8.64, 9.33], [0.43, 8.43, 13.53], [13.65, 8.23, 9.64], [1.93, 6.65, 7.77], [0.88, 11.72, 11.34], [4.83, 7.74, 5.64], [1.39, 11.64, 1.2], [9.25, 4.88, 9.57], [11.57, 10.01, 12.49], [5.7, 2.47, 9.78], [12.83, 5.36, 6.53], [12.97, 2.44, 3.86], [6.1, 10.51, 9.36], [4.96, 12.65, 1.98]]}}, "density": {"method": "The volume that VASP's r²SCAN+rVV10 gave after the learned potential's quench.", "known_error": "It was about 4% under the measured density in 32 chalcogenide glasses and films.", "g_per_cm3": 5.35}, "thermal_conductivity": {"method": "Calculated by the harmonic theory of Allen and Feldman, in r²SCAN+rVV10 without spin, by our plane-wave PAW DFT code. That relaxed the cell's atoms again at its volume, to 0.003 eV/Å, and found its force constants by perturbation theory, at 420 eV and Γ. They were interpolated to 4×4×4 wavevectors. The long-ranged forces of the Born charges are left out in this cell, where the filled and empty levels at that k-point, which may be a defect's, lie within 0.5 eV, and the levels there are smeared by 0.05 eV. A mode's diffusivity sums its couplings to the others by the heat flux, and we gave that sum's delta function a Gaussian's standard deviation of 0.41 meV, which is four spacings of the lower half of the modes. The modes have Bose–Einstein statistics, and the structure is frozen at every temperature. Anharmonicity, the long free paths of sound waves, any electrons' heat and a film's interfaces are left out.", "known_error": "It usually reads low, and it failed its check on changes. For about 35 chalcogenide glasses and films at room temperature, it gave a median of about 0.75 of the measured value, and 0.6 to 1.15 for eight in ten. Most bulk selenides read about 0.7, as did Ge₂Sb₂Te₅, the best-measured film, while one laboratory's films and two Te-rich glasses mostly read high. It followed the changes among bulk Ge–Ga–Se glasses, but among like tellurides it did worse than assuming none. Other temperatures are unchecked, and many such glasses soften or crystallise below 600 K.", "at_300_k_w_per_m_k": 0.172, "along_x_y_and_z_at_300_k_w_per_m_k": [0.175, 0.18, 0.161], "by_temperature_w_per_m_k": {"100 K": 0.156, "150 K": 0.165, "200 K": 0.169, "250 K": 0.171, "300 K": 0.172, "400 K": 0.173, "500 K": 0.173, "600 K": 0.174}}, "run_times": ["r²SCAN+rVV10 relaxation, perturbation theory and Allen–Feldman sums in our DFT code (103 atoms): 3,677 s on 16 vCPUs (AMD EPYC)."]}